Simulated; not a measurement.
{"series": "Ions by the loss of H from TaHX, in the gas", "what_changes": "the ligand X", "about": "These values are gathered from the members' own records, and the series may have further members that aren't given here. A pair of members is compared in the methods that have both. The methods disagree on it if two put it in opposite orders, each by more than any stated margin, and it's otherwise too close to tell if one is within that margin. Signs are counted likewise. A percentage is null where the mean size is within the margin. Agreement between methods doesn't show that they're right.", "quantities": [{"quantity": "the threshold at 0 K of dissociative attachment, with the electron on what is lost, in eV", "methods_and_checks": ["A threshold is the least energy that an electron has to bring for the parts at rest, with no barrier or resonance calculated, and a negative one means that the step gives out energy. Single points in PySCF, in a triple-zeta basis with diffuse functions (quadruple zeta for CCSD(T)), on ωB97X-D3(BJ) structures, with a shared spin–orbit shift and, unless the value is vertical, zero-point energy. A member may never have been made. Each ion has the lowest form that any start reached. Other isomers weren't searched for, and may lie lower. Thresholds of attachment aren't checked against measurements."], "members": [{"member": "e⁻ + TaH2 → TaH + H⁻ (X = H)", "note": "The methods disagree on the spin of TaH: the quintet is lower in PBE0-D3(BJ) and r²SCAN-D4, by up to 0.21 eV. The relaxed TaH is taken as the triplet in every method. The doublet of TaH2 lies too close to its quartet to be sure of its spin.", "ωB97M-V": 1.96, "PBE0-D3(BJ)": 2.37, "r²SCAN-D4": 2.23, "B2GP-PLYP-D3(BJ)": 2.19, "CCSD(T)": 1.97}, {"member": "e⁻ + TaHF → TaF + H⁻ (X = F)", "note": "The doublet of TaHF lies too close to its quartet to be sure of its spin. In the reference determinant of CCSD(T), TaF is a mixture of spins (⟨S²⟩ is 2.16, against 2.00 for a pure triplet), which makes CCSD(T) and B2GP-PLYP-D3(BJ) less sure.", "ωB97M-V": 1.92, "PBE0-D3(BJ)": 2.33, "r²SCAN-D4": 2.43, "B2GP-PLYP-D3(BJ)": 2.23, "CCSD(T)": 1.93}, {"member": "e⁻ + TaHCl → TaCl + H⁻ (X = Cl)", "note": "The methods disagree on the spin of TaCl: the quintet is lower in PBE0-D3(BJ) and r²SCAN-D4, by up to 0.22 eV. The relaxed TaCl is taken as the triplet in every method. The spin–orbit shift, which is only rough for a transition metal's ions, is 0.36 eV for this value. Its own record has more doubts.", "ωB97M-V": 2.01, "PBE0-D3(BJ)": 2.43, "r²SCAN-D4": 2.48, "B2GP-PLYP-D3(BJ)": 2.33, "CCSD(T)": 2.06}], "agreement": {"margin": 0.05, "all methods": {"on_each_member's_sign": {"agree": 3, "disagree": 0}, "on_each_pair's_order": {"agree": 0, "disagree": 0, "too_close_to_tell": 3}}, "PBE0-D3(BJ) against ωB97M-V": {"on_each_member's_sign": {"agree": 3, "disagree": 0}, "on_each_pair's_order": {"agree": 1, "disagree": 0, "too_close_to_tell": 2}, "mean_difference": 0.413, "mean_absolute_difference_as_percent_of_the_mean_size": 21.1, "mean_absolute_difference_in_changes_between_members_as_percent_of_their_mean_size": 11.1}, "r²SCAN-D4 against ωB97M-V": {"on_each_member's_sign": {"agree": 3, "disagree": 0}, "on_each_pair's_order": {"agree": 0, "disagree": 0, "too_close_to_tell": 3}, "mean_difference": 0.417, "mean_absolute_difference_as_percent_of_the_mean_size": 21.2, "mean_absolute_difference_in_changes_between_members_as_percent_of_their_mean_size": 266.7}, "B2GP-PLYP-D3(BJ) against ωB97M-V": {"on_each_member's_sign": {"agree": 3, "disagree": 0}, "on_each_pair's_order": {"agree": 1, "disagree": 0, "too_close_to_tell": 2}, "mean_difference": 0.287, "mean_absolute_difference_as_percent_of_the_mean_size": 14.6, "mean_absolute_difference_in_changes_between_members_as_percent_of_their_mean_size": 100.0}, "CCSD(T) against ωB97M-V": {"on_each_member's_sign": {"agree": 3, "disagree": 0}, "on_each_pair's_order": {"agree": 1, "disagree": 0, "too_close_to_tell": 2}, "mean_difference": 0.0233, "mean_absolute_difference_as_percent_of_the_mean_size": 1.2, "mean_absolute_difference_in_changes_between_members_as_percent_of_their_mean_size": 44.4}}}, {"quantity": "the threshold at 0 K of dissociative ionisation, in eV", "methods_and_checks": ["A threshold is the least energy that an electron has to bring for the parts at rest, with no barrier or resonance calculated, and a negative one means that the step gives out energy. Single points in PySCF, in a triple-zeta basis with diffuse functions (quadruple zeta for CCSD(T)), on ωB97X-D3(BJ) structures, with a shared spin–orbit shift and, unless the value is vertical, zero-point energy. A member may never have been made. Each ion has the lowest form that any start reached. Other isomers weren't searched for, and may lie lower. The check that follows covers only the members that are marked as within it. On 16 measured thresholds of dissociative ionisation (of halomethanes, three hydrides and three carbonyls), ωB97M-V is off by a mean of 0.25 eV (2.1%), which passes the limit of 3% that was set beforehand, as do its trends."], "members": [{"member": "e⁻ + TaH2 → TaH⁺ + H + 2 e⁻ (X = H)", "note": "The doublet of TaH2 lies too close to its quartet to be sure of its spin.", "ωB97M-V": 10.05, "PBE0-D3(BJ)": 10.05, "r²SCAN-D4": 10.12, "B2GP-PLYP-D3(BJ)": 9.92, "CCSD(T)": 10.01}, {"member": "e⁻ + TaHF → TaF⁺ + H + 2 e⁻ (X = F)", "note": "The doublet of TaHF lies too close to its quartet to be sure of its spin.", "ωB97M-V": 10.43, "PBE0-D3(BJ)": 10.37, "r²SCAN-D4": 10.44, "B2GP-PLYP-D3(BJ)": 10.32, "CCSD(T)": 10.36}, {"member": "e⁻ + TaHCl → TaCl⁺ + H + 2 e⁻ (X = Cl)", "note": "The doublet of TaHCl lies too close to its quartet to be sure of its spin.", "ωB97M-V": 10.38, "PBE0-D3(BJ)": 10.28, "r²SCAN-D4": 10.32, "B2GP-PLYP-D3(BJ)": 10.25, "CCSD(T)": 10.34}], "agreement": {"margin": 0.05, "all methods": {"on_each_member's_sign": {"agree": 3, "disagree": 0}, "on_each_pair's_order": {"agree": 2, "disagree": 0, "too_close_to_tell": 1}}, "PBE0-D3(BJ) against ωB97M-V": {"on_each_member's_sign": {"agree": 3, "disagree": 0}, "on_each_pair's_order": {"agree": 2, "disagree": 0, "too_close_to_tell": 1}, "mean_difference": -0.0533, "mean_absolute_difference_as_percent_of_the_mean_size": 0.5, "mean_absolute_difference_in_changes_between_members_as_percent_of_their_mean_size": 26.3}, "r²SCAN-D4 against ωB97M-V": {"on_each_member's_sign": {"agree": 3, "disagree": 0}, "on_each_pair's_order": {"agree": 2, "disagree": 0, "too_close_to_tell": 1}, "mean_difference": 0.00667, "mean_absolute_difference_as_percent_of_the_mean_size": 0.5, "mean_absolute_difference_in_changes_between_members_as_percent_of_their_mean_size": 34.2}, "B2GP-PLYP-D3(BJ) against ωB97M-V": {"on_each_member's_sign": {"agree": 3, "disagree": 0}, "on_each_pair's_order": {"agree": 2, "disagree": 0, "too_close_to_tell": 1}, "mean_difference": -0.123, "mean_absolute_difference_as_percent_of_the_mean_size": 1.2, "mean_absolute_difference_in_changes_between_members_as_percent_of_their_mean_size": 5.3}, "CCSD(T) against ωB97M-V": {"on_each_member's_sign": {"agree": 3, "disagree": 0}, "on_each_pair's_order": {"agree": 2, "disagree": 0, "too_close_to_tell": 1}, "mean_difference": -0.05, "mean_absolute_difference_as_percent_of_the_mean_size": 0.5, "mean_absolute_difference_in_changes_between_members_as_percent_of_their_mean_size": 7.9}}}, {"quantity": "the threshold at 0 K of dissociative attachment, with the electron on what remains, in eV", "methods_and_checks": ["A threshold is the least energy that an electron has to bring for the parts at rest, with no barrier or resonance calculated, and a negative one means that the step gives out energy. Single points in PySCF, in a triple-zeta basis with diffuse functions (quadruple zeta for CCSD(T)), on ωB97X-D3(BJ) structures, with a shared spin–orbit shift and, unless the value is vertical, zero-point energy. A member may never have been made. Each ion has the lowest form that any start reached. Other isomers weren't searched for, and may lie lower. Thresholds of attachment aren't checked against measurements."], "members": [{"member": "e⁻ + TaH2 → TaH⁻ + H (X = H)", "note": "The doublet of TaH2 lies too close to its quartet to be sure of its spin.", "ωB97M-V": 2.02, "PBE0-D3(BJ)": 2.07, "r²SCAN-D4": 2.14, "B2GP-PLYP-D3(BJ)": 2.05, "CCSD(T)": 1.89}, {"member": "e⁻ + TaHF → TaF⁻ + H (X = F)", "note": "The doublet of TaHF lies too close to its quartet to be sure of its spin.", "ωB97M-V": 2.13, "PBE0-D3(BJ)": 2.22, "r²SCAN-D4": 2.32, "B2GP-PLYP-D3(BJ)": 2.2, "CCSD(T)": 2.08}, {"member": "e⁻ + TaHCl → TaCl⁻ + H (X = Cl)", "note": "The spin–orbit shift, which is only rough for a transition metal's ions, is 0.33 eV for this value. The doublet of TaHCl lies too close to its quartet to be sure of its spin.", "ωB97M-V": 1.64, "PBE0-D3(BJ)": 1.79, "r²SCAN-D4": 1.9, "B2GP-PLYP-D3(BJ)": 1.67, "CCSD(T)": 1.64}], "agreement": {"margin": 0.05, "all methods": {"on_each_member's_sign": {"agree": 3, "disagree": 0}, "on_each_pair's_order": {"agree": 3, "disagree": 0}}, "PBE0-D3(BJ) against ωB97M-V": {"on_each_member's_sign": {"agree": 3, "disagree": 0}, "on_each_pair's_order": {"agree": 3, "disagree": 0}, "mean_difference": 0.0967, "mean_absolute_difference_as_percent_of_the_mean_size": 5.0, "mean_absolute_difference_in_changes_between_members_as_percent_of_their_mean_size": 20.4}, "r²SCAN-D4 against ωB97M-V": {"on_each_member's_sign": {"agree": 3, "disagree": 0}, "on_each_pair's_order": {"agree": 3, "disagree": 0}, "mean_difference": 0.19, "mean_absolute_difference_as_percent_of_the_mean_size": 9.8, "mean_absolute_difference_in_changes_between_members_as_percent_of_their_mean_size": 28.6}, "B2GP-PLYP-D3(BJ) against ωB97M-V": {"on_each_member's_sign": {"agree": 3, "disagree": 0}, "on_each_pair's_order": {"agree": 3, "disagree": 0}, "mean_difference": 0.0433, "mean_absolute_difference_as_percent_of_the_mean_size": 2.2, "mean_absolute_difference_in_changes_between_members_as_percent_of_their_mean_size": 8.2}, "CCSD(T) against ωB97M-V": {"on_each_member's_sign": {"agree": 3, "disagree": 0}, "on_each_pair's_order": {"agree": 3, "disagree": 0}, "mean_difference": -0.06, "mean_absolute_difference_as_percent_of_the_mean_size": 3.1, "mean_absolute_difference_in_changes_between_members_as_percent_of_their_mean_size": 26.5}}}]}